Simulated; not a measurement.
{"formula": "Ca2MoO4", "space_group": "Pbca", "property": "band gap", "method": {"name": "HSE06, without phonons or spin–orbit coupling", "program": "dft", "known_error": "In our one test on a magnet of a 4d or 5d metal HSE06's gap was about 2 eV wider than the measured one, and in 44 magnetic insulators of 3d metals it missed by 0.7 eV on average."}, "notes": ["Those differ slightly, which adds to the error of any difference between the runs, and can by itself fail a check.", "An atomic sphere holds only a third to three quarters of a 4d or 5d ion's spin.", "Coordinates of k are in the reciprocal axes of the conventional cell.", "The remaining notes are on the crystal's structure and ground state.", "The gap in r²SCAN+U may be too narrow, but a U on Mo or W can also open a gap in a crystal that is really a metal.", "r²SCAN+U can choose the wrong magnetic order, or give one to a crystal that really has none."], "caution": "Some of these results are doubtful; see the notes after them.", "values": {"band_gap_eV": 1.77, "gap_type": "indirect", "valence_top_at": "zone-boundary point k = (0.5, 0.5, 0)", "conduction_bottom_at": "Γ", "least_direct_gap_eV": 1.82, "least_direct_gap_at": "zone-boundary point k = (0.5, 0.5, 0.5)", "sizes_of_the_largest_moments_within_atomic_spheres_μB": {"Mo": 1.02}}, "structure": {"cell": {"a": 5.575, "b": 5.692, "c": 11.647}, "sites": [["Ca", "8c", 0.0089, 0.0553, 0.35], ["Mo", "4a", 0, 0, 0], ["O", "8c", 0.0875, 0.0356, 0.8334], ["O", "8c", 0.1971, 0.2103, 0.5333]], "relaxed_in": "r²SCAN+U (U = 2.7 eV on Mo)", "starting_structure": "a calculated one from the Alexandria database"}, "ground_state": {"method": "r²SCAN+U", "program": "dft", "energy_above_hull_meV_per_atom": 22, "band_gap_eV": 1.58, "magnetic_order": "antiferromagnetic"}, "notes_on_the_results": {"notes": ["HSE06 can hold up moments and open a false gap in a compound of a 4d or 5d metal that is really a metal, as many ruthenates and molybdates are."]}, "run_times": {"this_property": ["HSE06 single point with band energies (28 atoms, 18 k-points, bands at 8 k-points, spin-polarised): 2.0 min on 16 vCPUs (AMD EPYC).", "PBEsol+U single point, 2 runs (28 atoms, 8 k-points, spin-polarised): 16 to 24 s each on 4 vCPUs.", "PBEsol+U search for the lowest filling of the orbitals (28 atoms, 8 k-points, spin-polarised, light settings): 89 s on 4 vCPUs (AMD EPYC).", "HSE06 single point with band energies (28 atoms, 18 k-points, bands at 8 k-points, spin-polarised): 8.3 min on 16 vCPUs (AMD EPYC).", "Together these used 2.9 vCPU-hours."]}}